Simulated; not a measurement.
{"formula": "SrRuO3", "space_group": "Cm", "property": "relaxed structure and formation energy", "method": {"name": "r²SCAN", "program": "dft", "known_error": "On oxides and halides in our tests, it missed measured formation enthalpies by 0.07 eV per atom and volumes by 1% on average. Its competing phases and elements may have used one too. Put on one zero, their energies agreed within 0.13 meV per atom in nine of ten, but about one magnetic run in fifty ended in another state."}, "notes": ["A learned potential took the relaxation's first steps, and DFT finished it. No distortion of lower symmetry was looked for, except any that an order of spins or orbitals brings, so the crystal may be unstable against one.", "The hull is built from a list of measured and predicted phases of these elements, in the same method. Most of those were relaxed by a learned potential and then loosely by DFT, which in a few left the potential's cell as it was.", "In our tests the cohesive energies of 22 transition metals missed by 0.4 eV per atom on average, and a compound carries its elements' errors in proportion.", "A label such as Sr1 counts that element's sites, in the structure's order.", "The formation energy is relative to fcc Sr (ferromagnetic in r²SCAN, unlike the real metal; the moments lower it by about 8 meV per atom), hcp Ru and O₂ molecules.", "Its gap is called direct or indirect in the zone of the magnetic cell, which is twice as large as the crystal's primitive cell and folds its bands.", "The calculation leaves out spin–orbit coupling, which is strong on Ru, and can change or remove the moments, and with them the order and any gap.", "r²SCAN can choose the wrong magnetic order, or give one to a crystal that really has none."], "caution": "Some of these results are doubtful; see the notes after them.", "values": {"formation_energy_eV_per_atom": -2.001, "energy_above_hull_meV_per_atom": 51, "cohesive_energy_eV_per_atom": 5.32, "band_gap_eV": 0.12, "gap_is_direct": false, "least_direct_gap_eV": 0.21, "density_g_per_cm3": 6.16, "volume_Å3_per_atom": 12.76, "magnetic_order": "antiferromagnetic", "kind_of_order_is_decided_in_this_method": true, "net_moment_μB_per_formula_unit": 0.0, "dimensions_of_bonding": 3, "is_polar": true, "nearest_neighbours_Å": {"Ru–O": 1.93, "Sr–O": 2.55}, "neighbours": {"Sr1 and Sr2": "11 O at 2.60 to 3.05 Å [more O from 3.16 Å]", "Sr3": "10 O at 2.55 to 2.98 Å [2 more O at 3.36 Å]", "Ru1 and Ru3": "6 O at 1.93 to 2.02 Å and 1 Ru at 2.48 Å [RuO₆ octahedron, angles 82 to 97°]", "Ru2": "6 O at 1.97 to 2.06 Å and 2 Ru at 2.48 Å [RuO₆ octahedron, angles 83 to 100°]", "O1": "2 Ru at 1.97 and 2.00 Å (77° apart) and 3 Sr (1 at 2.55 and 2 at 2.80 Å)", "O2": "2 Ru at 1.93 and 2.02 Å (152° apart) and 3 Sr (1 at 2.55 and 2 at 2.84 Å)", "O3, O4 and O5": "2 Ru at 1.98 to 2.06 Å (75 to 77° apart) and 4 Sr at 2.62 to 2.98 Å", "O6": "2 Ru at 1.95 and 1.98 Å (160° apart) and 3 Sr (1 at 2.60, 1 at 2.64 and 1 at 3.05 Å)"}, "shortest_distances_of_other_pairs_Å": {"Sr–Ru": 3.31, "Sr–Sr": 3.78}, "lowest_mixture_of_other_formulas": [{"formula": "Sr4Ru3O10", "space_group": "Cmce", "share_of_atoms": 0.85, "formation_energy_eV_per_atom": -2.18, "structure_is_from": "the Materials Project"}, {"formula": "RuO2", "space_group": "P4_2/mnm", "share_of_atoms": 0.15, "formation_energy_eV_per_atom": -1.193, "structure_is_from": "the Materials Project"}], "energy_above_that_mixture_meV_per_atom": 32}, "measured": ["Measured on SrRuO3 (Pnma): band gap 0 eV (a metal, no gap).", "Measured on SrRuO3 (orthorhombic perovskite, Pnma): density 6518 kg/m³.", "Measured on SrRuO3 (orthorhombic, Pnma): density 6.484 g/cm³.", "Measured on SrRuO3 (perovskite): saturation moment per atom 0.32 μB (approximate, ground state).", "Measured on SrRuO3 (GdFeO3-type orthorhombic perovskite, Pnma): saturation moment per atom 0.32 μB (approximate).", "Measured on SrRuO3 (orthorhombic perovskite, Pnma): saturation moment per atom 0.28 μB.", "Measured on SrRuO3 (Pnma): volume 12.08 Å³/atom (diffraction)."], "structure": {"cell": {"a": 9.698, "b": 5.607, "c": 7.668, "beta": 113.41}, "sites": [["Sr", "2a", 0, 0, 0], ["Sr", "2a", 0.1979, 0, 0.6389], ["Sr", "2a", 0.42, 0, 0.2804], ["Ru", "2a", 0.5797, 0, 0.7977], ["Ru", "2a", 0.7222, 0, 0.1471], ["Ru", "2a", 0.8164, 0, 0.4994], ["O", "2a", 0.5025, 0, 0.004], ["O", "2a", 0.6497, 0, 0.5942], ["O", "2a", 0.9411, 0, 0.3426], ["O", "4b", 0.1999, 0.2475, 0.3148], ["O", "4b", 0.2358, 0.2629, 0.9587], ["O", "4b", 0.4316, 0.2573, 0.6811]], "relaxed_in": "r²SCAN", "before_relaxation": {"source": "a calculated one from the Open Quantum Materials Database", "space_group": "R-3m", "cell": {"a": 5.554, "c": 21.615}, "sites": [["Sr", "3a", 0, 0, 0], ["Sr", "6c", 0, 0, 0.2179], ["Ru", "3b", 0, 0, 0.5], ["Ru", "6c", 0, 0, 0.3842], ["O", "9e", 0.5, 0, 0], ["O", "18h", 0.1647, 0.8353, 0.5579]]}}, "notes_on_the_results": {"notes": ["In a separate calculation of its elastic constants at 0 K, a strain lowered the structure's energy, so it came out mechanically unstable. These values are for it undistorted.", "The crystal's relaxation began in space group R-3m with 15 atoms in the primitive cell, and didn't keep that symmetry.", "The crystal lies 51 meV per atom above another structure of this formula, one from the Materials Project in space group Pnma. That structure has a formation energy of −2.052 eV per atom and 12.1 Å³ per atom, and is listed with 20 atoms in its primitive cell. On its own mesh of k-points, that structure's gap is zero in r²SCAN (a full calculation may find another magnetic order, and a gap that differs by about 1 eV). The Materials Project or the COD lists a sample in that space group.", "Against the structure on which the magnetic orders were first compared, the lowest one's relaxation strains the crystal by up to 2.0% and shifts atoms by up to 0.52 Å.", "Without a U, the gap in r²SCAN of a compound with moments on an open d shell can be several times too narrow."]}, "run_times": {"relaxation_and_ground_state": ["The learned potential PET-MAD, first guess at the structure, which DFT may not use (15 atoms): 13 s on 4 vCPUs (AMD EPYC).", "r²SCAN single point, 6 runs (15 atoms): from 10 s (196 k-points, light settings) to 36 s (196 k-points, spin-polarised, light settings) on 4 vCPUs (AMD EPYC), summing to 1.9 min.", "r²SCAN single point, 15 runs (spin-polarised): from 7 s (15 atoms, 256 k-points, light settings) to 1.7 min (30 atoms, 250 k-points) on 16 vCPUs (AMD EPYC), summing to 7.8 min.", "r²SCAN relaxation, 5 runs (spin-polarised): from 13 s (15 atoms, 245 k-points, 6 steps) to 3.1 min (30 atoms, 100 k-points, 14 steps) on 16 vCPUs (AMD EPYC), summing to 5.6 min.", "r²SCAN single point (30 atoms, 98 k-points, spin-polarised, light settings): 17 s on 16 vCPUs (AMD EPYC).", "r²SCAN single point with band energies, 3 runs (30 atoms, 250 k-points, spin-polarised): from 1.8 min (bands at 11 k-points) to 2.7 min (bands at 129 k-points) on 16 vCPUs (AMD EPYC), summing to 6.6 min.", "Together these used 5.5 vCPU-hours."]}}